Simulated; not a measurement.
{"material": "amorphous Mg₃₅Si₃₀B₂₇Al₈ oxynitride with 20% N", "nominal_atomic_percent": {"Al": 3.42, "B": 11.53, "Mg": 14.95, "N": 11.46, "O": 45.83, "Si": 12.82}, "how_its_cells_were_made": "The learned potential PET-MAD-S 1.6 cooled 6 melts of about 101 atoms (starting temperature 3400 to 4100 K) at 94 to 110 K/ps, with its pressure corrected to DFT's, to 45% of their starting temperature, and then to 300 K in a few ps. VASP, in r²SCAN+rVV10 without spin, then relaxed each glass's atoms and volume at 0 K. Springs kept the hot anions from pairing. So fast a quench leaves more disorder than a real glass has, and the composition may really crystallise or unmix.", "cell": "Number 1 of 6. One cell's values scatter about the glass's.", "atoms_in_the_cell": {"Al": 4, "B": 12, "Mg": 15, "N": 12, "O": 47, "Si": 13}, "structure": {"method": "A learned potential's quench, last relaxed in r²SCAN+rVV10 by our DFT code.", "cubic_cell_side_angstrom": 10.734, "positions_angstrom": {"Al": [[4.82, 3.41, 9.56], [0.6, 1.12, 3.75], [9.14, 2.97, 4.67], [6.82, 2.28, 5.39]], "B": [[5.97, 9.03, 10.55], [4.65, 1.18, 0.17], [10.09, 0.36, 10.29], [1.84, 7.68, 8.4], [0.71, 3.51, 4.46], [10.36, 7.64, 2.02], [8.03, 7.17, 6.04], [4.52, 1.03, 4.77], [6.43, 3.76, 3.45], [8.58, 6.26, 8.09], [2.55, 3.91, 0.55], [10.59, 7.45, 6.85]], "Mg": [[0.15, 4.32, 7.28], [6.74, 0.55, 8.8], [8.62, 2.14, 1.79], [0.08, 2.85, 10.6], [2.49, 3.01, 6.39], [8.4, 8.78, 8.72], [4.73, 7.19, 6.93], [6.77, 5.92, 4.5], [1.45, 9.38, 6.5], [4.24, 6.08, 3.32], [8.28, 9.77, 0.98], [3.83, 6.97, 10.33], [3.57, 9.98, 8.83], [7.74, 3.52, 8.2], [10.06, 6.08, 4.52]], "N": [[0.69, 7.14, 5.73], [1.96, 6.81, 9.47], [5.77, 1.35, 4.22], [2.07, 6.16, 3.48], [9.11, 7.33, 7.1], [4.57, 1.27, 1.61], [7.47, 3.74, 4.48], [7.65, 6.76, 9.04], [10.39, 4.15, 5.17], [1.87, 0.51, 2.46], [1.62, 4.98, 0.85], [10.3, 6.11, 2.42]], "O": [[7.84, 10.25, 7.4], [3.78, 10.72, 4.4], [2.07, 4.86, 6.12], [1.15, 10.35, 4.7], [2.89, 8.32, 7.72], [6.67, 6.99, 6.28], [9.75, 1.15, 0.61], [0.4, 1.03, 9.55], [4.71, 8.85, 10.11], [2.84, 8.71, 3.43], [4.88, 6.32, 8.64], [6.33, 4.29, 9.29], [7.86, 5.99, 1.37], [2.11, 0.1, 7.71], [0.62, 4.33, 9.27], [8.48, 1.7, 5.85], [2.07, 2.61, 0.85], [6.56, 8.45, 0.98], [3.75, 4.09, 10.72], [3.38, 0.66, 10.5], [3.53, 7.09, 1.55], [10.13, 6.2, 10.58], [8.47, 1.75, 8.47], [4.01, 1.8, 5.85], [10.37, 0.29, 7.11], [6.65, 2.95, 2.3], [9.54, 9.92, 9.99], [1.02, 3.78, 3.13], [0.94, 8.06, 1.76], [3.92, 2.89, 8.12], [5.54, 1.8, 10.08], [8.41, 6.93, 4.76], [4.96, 0.31, 7.89], [3.7, 6.76, 5.34], [9.75, 1.81, 3.46], [8.96, 4.96, 7.82], [0.98, 2.53, 7.48], [6.24, 2.44, 7.04], [5.33, 4.49, 3.67], [6.92, 9.81, 9.97], [9.41, 3.85, 0.98], [9.32, 8.41, 1.93], [7.26, 0.56, 1.89], [5.99, 6.86, 2.96], [0.52, 8.11, 7.93], [5.67, 6.2, 0.24], [1.36, 2.33, 4.83]], "Si": [[2.14, 6.26, 5.3], [0.9, 5.68, 10.12], [6.25, 5.96, 9.42], [8.81, 0.77, 7.2], [0.84, 1.03, 7.97], [2.32, 7.57, 2.44], [6.53, 6.9, 1.47], [2.84, 1.21, 1.32], [2.44, 10.21, 3.69], [6.04, 1.39, 2.51], [1.07, 5.23, 2.43], [4.75, 1.77, 7.32], [9.34, 5.47, 1.1]]}}, "density": {"method": "The volume that VASP's r²SCAN+rVV10 gave after the learned potential's quench.", "known_error": "It was 4% from the measured density (root mean square) in 45 oxide glasses and dense films.", "g_per_cm3": 2.53}, "thermal_conductivity": {"method": "Calculated by the harmonic theory of Allen and Feldman, in r²SCAN+rVV10 without spin, by our plane-wave PAW DFT code. That relaxed the cell's atoms again at its volume, to 0.003 eV/Å, and found its force constants by perturbation theory, at 500 eV and Γ. They were interpolated to 4×4×4 wavevectors, with the long-ranged forces of the Born charges. A mode's diffusivity sums its couplings to the others by the heat flux, and we gave that sum's delta function a Gaussian's standard deviation of 1.5 meV, which is four spacings of the lower half of the modes. The modes have Bose–Einstein statistics, and the structure is frozen at every temperature. Anharmonicity, the long free paths of sound waves, any electrons' heat and a film's interfaces are left out.", "known_error": "It usually reads low, and it failed its check on films. For about 55 bulk oxide glasses at room temperature, it gave a median 0.8 of the measured value, and 0.65 to 1.1 for eight in ten. About a quarter of those were measured as diffusivities, which we multiplied by our own heat capacities. For 19 oxide and nitride films the median was 0.8 too, but that range was 0.5 to 1.6, and it predicted the changes between one laboratory's films no better than assuming none. In–Zn and In–Ga–Zn oxides read 0.45 to 0.75, and no oxide of Hf or Zr could be checked. Other temperatures are nearly unchecked, and the cold values can be much lower still, as Si₃N₄'s was at 100 K.", "at_300_k_w_per_m_k": 0.912, "along_x_y_and_z_at_300_k_w_per_m_k": [1.0, 0.801, 0.931], "by_temperature_w_per_m_k": {"100 K": 0.432, "150 K": 0.623, "200 K": 0.755, "250 K": 0.846, "300 K": 0.912, "400 K": 0.998, "500 K": 1.05, "600 K": 1.08}}, "dielectric_response": {"method": "Perturbation theory in r²SCAN+rVV10 by our DFT code, on a shifted 2×2×2 mesh, with the ions' part from the harmonic modes at Γ. One soft mode can dominate that part in a cell.", "known_error": "These weren't themselves checked against measurements. In 356 oxide cells both constants were a median 2% above those of a method in VASP, whose static constant erred by about 25% against measured oxides. That one was 1.6 to 1.8 times too high for five of nine films with much La or Zr, and only 0.4 to 0.6 of the four highest measured constants, those of Nb₂O₅, SrTa₂O₆, LaLuO₃ and a bismuth borate.", "electronic_dielectric_constant": 2.67, "static_dielectric_constant": 6.1, "mean_born_charges_e": {"Al": 2.54, "B": 1.99, "Mg": 2.06, "N": -2.02, "O": -1.7, "Si": 3.03}}, "run_times": ["r²SCAN+rVV10 relaxation, perturbation theory with a field and Allen–Feldman sums in our DFT code (103 atoms): 469 s on 16 vCPUs (AMD EPYC)."]}